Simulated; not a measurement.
{"film": "amorphous MgAl₂O₄", "guest": "Na", "method": "Plane-wave PAW DFT in our DFT code, at Γ, in fixed periodic cells with one added atom of the guest. Many starts were proposed by a learned potential, and r²SCAN found every structure here, with a cutoff of 330 eV, coarse grids and a held total spin. Energies are single points at those structures, with a free spin and the program's search for lower electronic states, in r²SCAN, r²SCAN+rVV10 and PBEsol at 570 eV, and in HSE06 and DD-PBE0 at 510 eV. (The cutoffs are smooth, and the program's warnings quote their upper ends, 10% higher.) Another method may prefer another site, spin or path than r²SCAN's. DD-PBE0 is PBE0 with 1/ε∞ of exact exchange, here 0.36. A full shell with a wide gap was tested for a magnetic state only in r²SCAN. There is no spin–orbit coupling, and no thermal or zero-point term. A cell's highest filled and lowest empty Kohn–Sham levels are given where they lie at the guest, shifted for its images, which can put them outside the gap.", "cells": "The film is modelled by 6 periodic cells, with no surface, which were chosen from 8 for a low energy and a wide gap. First the learned potential PET-MAD-S 1.6 quenched them from the melt at a median rate of about 60 K/ps, with springs to keep hot anions from pairing. r²SCAN, in an earlier build of our DFT code, then aged each by keeping whichever of over 100 local disturbances lowered it, and r²SCAN+rVV10 relaxed it to zero stress. This record uses 2 of them.", "check_against_measurements": "We found no measured energy of solution or charge level to check these against. Ten ions' bonds in silica, two silicate glasses and As₂Se₃ were a mean of 3.7% from those in X-ray absorption, and mostly too long, which missed our mark of 3%. The measured ions have compensating charges nearby, which these lack, and six are in a glass of another composition.", "known_errors": "Cells scatter by a median 0.14 eV, and in 10 trials another seed's first search moved the stablest energy by a mean of 0.15 eV (each about 6% of a typical one), and at worst by 0.65 eV. In cells four times as large, 9 energies at charge +1 moved by a mean of 0.02 eV (about 1%), 16 at +2 by 0.10 eV (2%), and 10 at higher charges by 0.25 eV (5%), and at worst by 0.53 eV. About a tenth of charged sites have a potential that is centred away from the guest, and can be further off. VASP's r²SCAN, at the same structures, differed from 21 energies of solution by a mean of 0.04 eV (1.5%). A search twice as hard found a site over 0.1 eV lower for 16 of 81 charges, and ended that much higher for 3. Real films have rarer and deeper sites, and other defects, than a few small cells do, and their density may differ.", "film_alone": {"atoms_in_a_cell": {"Al": 30, "Mg": 15, "O": 60}, "density_g_per_cm3": 3.11, "r²SCAN_permittivity_at_Γ_as_a_median_of_three_cells": {"static": 8.49, "optical": 2.79}, "gap_at_Γ_eV": {"r²SCAN": 4.29, "r²SCAN+rVV10": 4.22, "PBEsol": 3.54, "HSE06": 5.33, "DD-PBE0": 7.17}}, "definitions": "An energy of solution is that of moving one atom from its own crystal (bcc Na, relaxed in each semilocal method on a dense mesh), or from the vacuum, to the lowest site found in a cell. Any electrons go to or from the middle of that method's gap. A real contact sets another Fermi level, and each eV higher adds the charge × 1 eV, so a negative energy needn't mean that the metal dissolves. A charge is the whole cell's, and needn't be the guest's oxidation state. Its images are corrected by Kumagai and Oba's scheme. Charges from 0 to +1 were tried. A learned potential relaxed over 100 starts in a cell, in its voids and its bonds, and at each charge r²SCAN relaxed the lowest few and some others. The guest replaces no atom, so a slow reaction with the film could end lower. A charge has values only if r²SCAN leaves no loose electron, hole or spin in the film in at least half of the cells, though the film's own bonds may take up or give a pair of electrons. A level under 0 or over the gap lies in a band. Two of the film's atoms count as bonded up to 0.33 Å over their covalent radii's sum, unless both are Si, Ge, B or P and they share two or more N, O or C neighbours. A bond is listed as broken or made only if their distance also changes by over 0.5 Å, and a metal's contacts with metals, Si or Ge aren't listed.", "stablest_charge_at_mid-gap": {"r²SCAN": "+1", "r²SCAN+rVV10": "+1", "PBEsol": "+1", "HSE06": "+1", "DD-PBE0": "+1"}, "its_mean_energy_of_solution_eV": {"from_its_crystal": {"r²SCAN": -1.56, "r²SCAN+rVV10": -1.71, "PBEsol": -1.56}, "from_the_free_atom": {"r²SCAN": -2.63, "r²SCAN+rVV10": -2.84, "PBEsol": -2.71, "HSE06": -2.7, "DD-PBE0": -2.92}}, "references'_moments_μB": {"the_free_atom": 1.0}, "methods_agree_on": {"the_sign_from_its_crystal": true, "the_sign_from_the_free_atom": true}, "by_charge": {"+1": {"mean_from_its_crystal_eV": {"r²SCAN": -1.56, "r²SCAN+rVV10": -1.71, "PBEsol": -1.56}, "mean_from_the_free_atom_eV": {"r²SCAN": -2.63, "r²SCAN+rVV10": -2.84, "PBEsol": -2.71, "HSE06": -2.7, "DD-PBE0": -2.92}, "r²SCAN_lowest_sites": {"cell 1": {"from_its_crystal_eV": -1.16, "charge_correction_in_that_eV": 0.22, "film's_bonds_changed": "none", "neighbours_Å": "O 2.13, O 2.21, O 2.27, O 2.42, O 2.56, Al 2.58", "guest's_Bader_charge_e": 0.86, "cell's_moment_μB": 0, "atoms_within_3.6_Å_of_the_guest_xyz": "O -0.93 -0.98 1.65; O 0.45 2.16 0.10; O -1.88 -0.81 -0.98; O 1.32 -0.71 -1.89; O 2.10 -0.57 1.36; Al 2.43 -0.75 -0.43; Al -0.91 2.45 -1.03; Al -2.13 -1.90 0.72; O -1.41 1.31 -2.27; Mg 0.83 -1.77 2.34; O -2.37 1.97 0.06; O 1.68 -2.56 -0.39; Al -1.38 -0.43 -2.74; Al -3.03 0.43 -0.48; O 2.87 0.99 -0.85; Al -1.23 0.09 3.02; Al 2.20 2.42 -0.13; Al 0.88 -2.48 -2.18; Mg 1.99 1.10 -2.65; Mg -0.13 3.04 1.76"}, "cell 2": {"from_its_crystal_eV": -1.95, "charge_correction_in_that_eV": 0.22, "film's_bonds_changed": "none", "neighbours_Å": "O 2.36, O 2.42, O 2.54, O 2.77, O 2.78, O 2.86", "guest's_Bader_charge_e": 0.89, "cell's_moment_μB": 0, "atoms_within_3.6_Å_of_the_guest_xyz": "O 1.51 1.80 0.20; O -1.10 0.24 -2.14; O -0.07 0.78 2.42; O 0.11 -2.29 -1.56; O 1.52 0.39 -2.29; O -2.67 1.02 0.11; O 2.65 -1.54 -0.38; Al -1.22 -1.51 -2.41; Mg 1.88 1.30 2.13; Al 2.39 1.52 -1.35; O 0.78 -2.80 1.25; Al -2.48 1.17 -1.62; Mg 1.84 -1.60 -2.20; Mg -3.14 -0.90 0.37; O -2.30 -1.34 2.10; Al -1.26 -0.30 3.16; O -2.58 -1.88 -1.23; Al 2.37 -2.10 1.36; Al 0.45 -3.48 -0.34; Al 0.22 0.63 -3.46; O 3.12 -0.38 1.71; Al 0.93 3.46 0.23"}}}}, "charges_with_no_value": {"0": "In r²SCAN an electron lies in the film, away from the guest, in most or all of the cells."}, "run_times": ["the guest's starting places, by geometry alone, 2 runs: 10 to 11 s each on 4 vCPUs (Intel Xeon).", "relaxations with a learned potential, and not DFT, 8 runs (106 atoms): 3 to 20 s each on one shared H100.", "relaxations at each charge, in r²SCAN at the searches' cutoff, in our DFT code, 2 runs (106 atoms): 527 to 709 s each on 8 vCPUs (Intel Xeon).", "single points in r²SCAN, then r²SCAN+rVV10, then PBEsol, with the search for lower states, in our DFT code, 4 runs (105 to 106 atoms): 38 to 87 s each on 8 vCPUs (AMD EPYC, Intel Xeon).", "single points in HSE06, then DD-PBE0, with the search for lower states, in our DFT code, 2 runs (105 atoms): 14 to 19 s each on one H200.", "single points in HSE06, then DD-PBE0, with the search for lower states, in our DFT code, 2 runs (106 atoms): 144 to 204 s each on 16 vCPUs (Intel Xeon).", "relaxations of the film with the guest taken out, in r²SCAN at the searches' cutoff, in our DFT code, 2 runs (105 atoms): 49 to 57 s each on 4 vCPUs (Intel Xeon).", "the free atom in r²SCAN, in our DFT code (1 atoms): 24 s on 8 vCPUs (AMD EPYC).", "the free atom in r²SCAN+rVV10, in our DFT code (1 atoms): 30 s on 8 vCPUs (AMD EPYC).", "the free atom in PBEsol, in our DFT code (1 atoms): 10 s on 8 vCPUs (AMD EPYC).", "the free atom in HSE06, in our DFT code (1 atoms): 23 s on 8 vCPUs (AMD EPYC).", "the free atom in DD-PBE0, in our DFT code (1 atoms): 23 s on 8 vCPUs (AMD EPYC).", "the guest's own crystal, relaxed in r²SCAN, in our DFT code (1 atoms): 10 s on 8 vCPUs (AMD EPYC).", "the guest's own crystal, relaxed in r²SCAN+rVV10, in our DFT code (1 atoms): 10 s on 8 vCPUs (AMD EPYC).", "the guest's own crystal, relaxed in PBEsol, in our DFT code (1 atoms): 8 s on 8 vCPUs (AMD EPYC)."]}